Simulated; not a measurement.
{"formula": "CsAgPdF6", "space_group": "P312", "property": "relaxed structure and formation energy", "method": {"name": "r²SCAN", "program": "dft", "known_error": "On oxides and halides in our tests, it missed measured formation enthalpies by 0.07 eV per atom and volumes by 1% on average. Its competing phases and elements may have used any of our builds. Put on one zero, their energies agreed within 0.13 meV per atom in nine of ten, but about one magnetic run in fifty ended in another state."}, "notes": ["A learned potential took the relaxation's first steps, and DFT finished it. No distortion of lower symmetry was looked for, except any that an order of spins or orbitals brings, so the crystal may be unstable against one.", "The hull is built from a list of measured and predicted phases of these elements, in the same method. Most of those were relaxed by a learned potential and then loosely by DFT, which in a few left the potential's cell as it was.", "In our tests the cohesive energies of 22 transition metals missed by 0.4 eV per atom on average, and a compound carries its elements' errors in proportion.", "The formation energy is relative to bcc Cs, fcc Ag, fcc Pd (ferromagnetic in r²SCAN, unlike the real metal; the moments lower that metal by about 10 meV per Pd atom) and F₂ molecules.", "Our list of phases has no other structure of this formula, so none was compared.", "r²SCAN puts Cu's and Ag's filled d levels too high, so such a compound's gap is typically 1 to 2 eV too narrow, and can close."], "values": {"formation_energy_eV_per_atom": -1.857, "energy_above_hull_meV_per_atom": 39, "cohesive_energy_eV_per_atom": 3.29, "band_gap_eV": 1.59, "gap_is_direct": false, "least_direct_gap_eV": 1.61, "density_g_per_cm3": 4.09, "volume_Å3_per_atom": 20.81, "magnetic_order": "none", "dimensions_of_bonding": 3, "is_polar": false, "nearest_neighbours_Å": {"Pd–F": 1.92, "Ag–F": 2.43, "Cs–F": 2.98}, "neighbours": {"Cs": "6 F at 2.98 Å [CsF₆ octahedron, angles 82 to 107°]", "Ag": "6 F at 2.43 Å", "Pd": "6 F at 1.92 Å [PdF₆ octahedron]", "F": "1 Pd at 1.92 Å, 1 Ag at 2.43 Å (Pd–F–Ag 104°) and 1 Cs at 2.98 Å"}, "shortest_distances_of_other_pairs_Å": {"Ag–Pd": 3.45}, "lowest_mixture_of_other_formulas": [{"formula": "Ag2PdF6", "space_group": "P4_2/mnm", "share_of_atoms": 0.5, "formation_energy_eV_per_atom": -1.435, "structure_is_from": "OQMD"}, {"formula": "Cs2PdF6", "space_group": "Fm-3m", "share_of_atoms": 0.5, "formation_energy_eV_per_atom": -2.358, "structure_is_from": "the Materials Project"}], "energy_above_that_mixture_meV_per_atom": 39}, "structure": {"cell": {"a": 5.978, "c": 6.052}, "sites": [["Cs", "1a", 0, 0, 0], ["Ag", "1d", "1/3", "2/3", 0.5], ["Pd", "1f", "2/3", "1/3", 0.5], ["F", "6l", 0.4051, 0.0618, 0.678]], "relaxed_in": "r²SCAN", "before_relaxation": {"source": "a calculated one from the Alexandria database", "space_group": "P312", "cell": {"a": 6.102, "c": 5.958}, "sites": [["Cs", "1a", 0, 0, 0], ["Ag", "1d", "1/3", "2/3", 0.5], ["Pd", "1f", "2/3", "1/3", 0.5], ["F", "6l", 0.4049, 0.0585, 0.6821]]}}, "notes_on_the_results": {"notes": ["Through its 6 F, Ag shares edges with 3 Pd. Through its 6 F, Pd shares edges with 3 Ag. That count leaves out Cs.", "No moments survive from a start with parallel spins.", "The band gap is indirect, from Γ to a point near k = (0.66, −0.33, 0.03). The least direct gap lies at a point near k = (0.66, −0.33, 0.03). Here k is in the reciprocal axes of the conventional cell."]}, "run_times": {"relaxation_and_ground_state": ["The learned potential PET-MAD, first guess at the structure, which DFT may not use (9 atoms): 12 s on 4 vCPUs (AMD EPYC).", "r²SCAN single point, 2 runs (9 atoms): 19 s (4×4×4 k-mesh, spin-polarised) and 25 s (294 k-points) on 4 vCPUs (Intel Xeon).", "r²SCAN relaxation (9 atoms, 4×4×4 k-mesh, 6 steps): 18 s on 4 vCPUs (Intel Xeon).", "r²SCAN single point with band energies, 3 runs (9 atoms, 4×4×4 k-mesh): from 17 s (bands at 17 k-points) to 29 s (bands at 63 k-points) on 4 vCPUs (Intel Xeon), summing to 67 s.", "Together these used 9.4 vCPU-minutes."]}}